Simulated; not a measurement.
{"formula": "LiC6", "space_group": "P6/mmm", "property": "Bader charges", "method": {"name": "r²SCAN, with Bader's analysis of the density", "program": "our DFT code", "known_error": "In our tests on over 100 crystals, our DFT code's and VASP's mean charges of an element differed by 0.01 e in the median, and by about 0.3 e at most, in perchlorates, where our DFT code's match a calculation with all the electrons."}, "notes": ["A Bader charge is not an oxidation state: in a salt it's usually smaller, and in an alloy it also counts how the atoms share the space.", "Our own script averages the atoms' charges, and gives any maximum of the density on a bond between two like atoms of a non-metal or metalloid to those atoms.", "Electrons between the atoms, as in an electride, count as an atom's unless the density has a maximum there."], "values": {"mean_charges_e": {"Li": 0.89, "C": -0.15}, "mean_basin_volumes_Å3": {"Li": 3.2, "C": 9.3}}, "structure": {"cell": {"a": 4.306, "c": 3.681}, "sites": [["Li", "1a", 0, 0, 0], ["C", "6k", 0.3336, 0, 0.5]], "relaxed_in": "r²SCAN", "starting_structure": "a calculated one from the Materials Project"}, "ground_state": {"method": "r²SCAN", "program": "our DFT code", "energy_above_hull_meV_per_atom": 2, "magnetic_order": "none"}, "run_times": {"this_property": ["Our DFT code, r²SCAN single point with Bader charges (7 atoms, 2,016 k-points): 7 s on 4 vCPUs (AMD EPYC)."]}}